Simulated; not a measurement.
{"formula": "SnS2", "space_group": "R-3m", "property": "point defect", "of": {"defect": "S on Sn's site", "site": ["Sn", "3a", 0, 0, 0]}, "method": {"name": "r²SCAN+rVV10 supercell at one k-point, searched from several starting structures in PBEsol, corrected for its size, and set against HSE06's band edges", "program": "VASP 6.6.1, with our DFT code for the band edges and the permittivity, and pydefect 0.10.1 for the correction", "known_error": "This sort of defect wasn't checked systematically, but donors' levels deeper than 0.1 eV were 0.4 eV from measured ones on average, and anion vacancies' 0.6 eV; formation energies were 0.5 eV off for Schottky and Frenkel pairs, nearly all in halides, and a like calculation of neutral oxygen vacancies was 0.8 eV off."}, "notes": ["Charges from +2 to 0 were calculated, in a supercell of 63 atoms whose images lie 9.7 Å apart. There, at one mean-value k-point, away from Γ, VASP relaxed eleven defect structures with PBEsol, and then, with r²SCAN+rVV10, the best at each charge that the defect held. A relaxation stops, often at its first step in the second functional, once it is predicted to gain under 4 meV more in the first or 8 meV in the second, and that gain is counted. One that runs out of steps may have up to 50 meV left. The size correction (after Kumagai and Oba) uses a static permittivity of 5.6 to 16.9 by axis. Of two sites it is on the one that is lowest at a charge of +2, by 0.03 eV in PBEsol. Its other charges were started only there, and on another site its levels may differ.", "Only the nearest neighbours are listed, so longer bonds may be left out.", "The remaining notes are on the crystal's structure and ground state.", "The gap in r²SCAN+rVV10 is typically 20 to 30% too narrow, by our tests."], "caution": "Some of these results are doubtful; see the notes after them.", "structure": {"cell": {"a": 3.661, "c": 53.699}, "sites": [["Sn", "3a", 0, 0, 0], ["Sn", "6c", 0, 0, 0.4445], ["S", "6c", 0, 0, 0.1385], ["S", "6c", 0, 0, 0.2494], ["S", "6c", 0, 0, 0.3606]], "relaxed_in": "r²SCAN+rVV10", "starting_structure": "a calculated one from the Materials Cloud three-dimensional crystals database, as copied in the data set Massive Atomic Diversity"}, "values": {"host_band_gap_eV": 2.27, "stable_charges": null, "transition_levels": [{"charges": "+2/+1", "above_valence_band_eV": null, "below_conduction_band_eV": null}, {"charges": "+1/0", "above_valence_band_eV": null, "below_conduction_band_eV": null}], "formation_energy_with_fermi_level_at_valence_band_top_eV": {"+2": null, "+1": null, "0": 1.85}, "formation_energy_with_fermi_level_in_mid_gap_eV": 1.85, "growth_for_these_energies": {"favours_the_defect": "most", "chemical_potentials_from_elements_at_0_K_eV": {"S": 0.0, "Sn": -1.56}, "in_equilibrium_with": ["elemental S"]}, "opposite_growth": {"chemical_potentials_from_elements_at_0_K_eV": {"S": -0.52, "Sn": -0.53}, "in_equilibrium_with": ["solid Sn₂S₃ from the Materials Project"], "adds_to_formation_energy_eV": 1.55}, "unpaired_electrons": {"+2": 0, "+1": 1, "0": 0}}, "ground_state": {"method": "r²SCAN+rVV10", "program": "our DFT code", "energy_above_hull_meV_per_atom": 0, "magnetic_order": "none"}, "notes_on_the_results": {"notes": ["Aligned by the mean electrostatic potential, HSE06's valence-band top lies 0.39 eV below r²SCAN+rVV10's, and its conduction-band bottom 0.19 eV above r²SCAN+rVV10's, whose gap is 1.69 eV with the supercell's settings. These values leave out spin–orbit coupling, which hardly changes the ground state's gap. Unless it is said below, a deep level stays put while those edges move, so its depth changes by that edge's shift.", "At a charge of +2 the hole has a wide orbital made of the band's own states, so that hole's energy is counted from the valence-band top, and moves with it from r²SCAN to HSE06.", "At a charge of +2, it has 6 S at 2.40 to 2.42 Å, where Sn had 6 S at 2.57 Å. At a charge of 0, it has 6 S at 2.46 to 2.49 Å, where Sn had 6 S at 2.57 Å.", "The following capture's numbers are only for information, and aren't settled, since the energy of one of its two charges isn't. At a charge of +2 the defect can capture an electron from the conduction-band bottom, which frees 1.94 eV. The atoms then move, by 0.8 amu^½ Å in mass-weighted distance, and give 0.01 eV to phonons, so the emission peaks at 1.93 eV. They relax too little within the cell for the phonons' energy to be told from noise, but by a classical estimate the band is 0.05 eV wide at half its height at 300 K. As it came, that energy is 27 meV, for a Huang–Rhys factor of 0.4, which is only for information. The two states' parabolas cross 93.3 eV up, which is the classical barrier to capture without light. Any error in HSE06's gap passes into these energies. This capture is at the level (+2/+1), 0.32 eV above the valence-band top and 1.94 eV below the conduction-band bottom. That isn't among the levels above, since the state at a charge of +1 seems to miss being stable by 0.13 eV (which isn't settled) where it comes nearest. In that state, with one unpaired electron and 56% of the atoms' spin on seven S, it has 6 S at 2.42 to 2.45 Å, where Sn had 6 S at 2.57 Å.", "No run was made at a negative charge, since the search stops where PBEsol shows no level of the defect's own for more electrons, so such a state isn't ruled out. Not every starting structure settled in the search for a distortion that traps an electron at a charge of +2, so a lower state at a charge of +1 may have been missed.", "This method gives each carrier all of its band edge's move from r²SCAN to HSE06, or none of it, though a carrier may really take a part. Carriers in a wide orbital are given all of it, which raises the calculated state by 0.8 eV at a charge of +2 and 0.4 eV at +1, and may be too much. So the energy at a charge of +2 or +1 turns on that, and isn't settled. That leaves the list of stable charges and the level (+2/0) unsettled.", "The charge +1 may be stable, since it gives way only to a state with a further hole in a wide orbital, which so small a cell favours. So its energy and levels aren't settled.", "These numbers aren't settled, and are only for information. The charges that came out stable are +2 and 0. With the Fermi level at the valence-band top, the formation energy came out at 1.47 eV at a charge of +2 and 1.79 eV at +1. Counted from the valence-band top, the runs put the level (+2/0) at 0.19 eV."]}, "run_times": {"this_property": ["Our DFT code, r²SCAN single point, 2 runs (9 atoms): 4 s (49 k-points) and 8 s (200 k-points) on 4 vCPUs (AMD EPYC).", "Our DFT code, r²SCAN single point with band energies, 3 runs (9 atoms): from 6 s (49 k-points, bands at 28 k-points) to 8 s (49 k-points, bands at 39 k-points) on 4 vCPUs (AMD EPYC), summing to 21 s.", "Our DFT code, HSE06 single point with band energies (9 atoms, 49 k-points, bands at 2 k-points): 26 s on 16 vCPUs (AMD EPYC).", "Our DFT code, r²SCAN DFPT Γ-point phonons, permittivity and Born charges with their ground state (9 atoms, 100 k-points, further k-points of its own for the field's response): 23 s on 16 vCPUs (AMD EPYC).", "pydefect, finite-size charge corrections, 10 runs: 2 to 4 s each on 4 vCPUs, summing to 33 s.", "Its runs, timed or not, include those on the perfect crystal, and any on an element, but not those behind its hull of competing phases."]}}